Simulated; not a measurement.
{"formula": "RbBSe3", "space_group": "P2_1/c", "property": "point defect", "of": {"defect": "Sb on Se's site", "site": ["Se", "4e", 0.4427, 0.6805, 0.6767]}, "method": {"name": "HSE06 supercell at one k-point, with the atoms held where r²SCAN+rVV10 left them after a search in PBEsol, and corrected for its size", "program": "VASP 6.6.1, with our DFT code for the band gap and the permittivities, and pydefect 0.10.1 for the correction", "known_error": "Only two deep acceptors' levels were checked, which were 0.06 and 0.13 eV deeper than measured; it binds localised holes less deeply than our study in r²SCAN, by up to 2 eV in the widest gaps."}, "notes": ["Only the nearest neighbours are listed, so longer bonds may be left out.", "The remaining notes are on the crystal's structure and ground state.", "The gap in r²SCAN+rVV10 is typically 20 to 30% too narrow, by our tests."], "caution": "Some of these results are doubtful; see the notes after them.", "structure": {"cell": {"a": 7.211, "b": 12.312, "c": 6.169, "beta": 105.11}, "sites": [["Rb", "4e", 0.2437, 0.0764, 0.2948], ["B", "4e", 0.1982, 0.7294, 0.1789], ["Se", "4e", 0.0353, 0.6921, 0.8633], ["Se", "4e", 0.2969, 0.5872, 0.3384], ["Se", "4e", 0.4427, 0.6805, 0.6767]], "relaxed_in": "r²SCAN+rVV10", "starting_structure": "a measured one from the Crystallography Open Database"}, "values": {"host_band_gap_eV": 2.5, "stable_charges": [1, 0, -1], "transition_levels": [{"charges": "+1/0", "above_valence_band_eV": 0.7, "below_conduction_band_eV": 1.8}, {"charges": "0/-1", "above_valence_band_eV": 0.93, "below_conduction_band_eV": 1.57}]}, "ground_state": {"method": "r²SCAN+rVV10", "program": "our DFT code", "energy_above_hull_meV_per_atom": 0, "magnetic_order": "none"}, "notes_on_the_results": {"notes": ["Charges from +1 to −1 were calculated, in a supercell of 60 atoms whose images lie 10.6 Å apart. There, at one mean-value k-point, away from Γ, VASP relaxed eleven defect structures with PBEsol, and then, with r²SCAN+rVV10, the best at each charge that the defect held. A relaxation stops, often at its first step in the second functional, once it is predicted to gain under 4 meV more in the first or 8 meV in the second, and that gain is counted. One that runs out of steps may have up to 50 meV left. The size correction (after Kumagai and Oba) uses a static permittivity of 6.1 to 9.7 by axis. Of three sites it is on the one that is lowest at a charge of −1, by 0.46 and 1.26 eV in PBEsol. Its other charges were started only there, and on another site its levels may differ.", "VASP then ran HSE06 on four of the defect's structures and on the perfect cell, with the atoms held. Those are the states that were stable in r²SCAN or might become so, and the hybrid hasn't tested any other charge. The valence-band top is the perfect cell's highest level, moved by r²SCAN's step from its k-point to the true top, and the gap of 2.5 eV is HSE06's by our DFT code.", "As the Fermi level rises through the gap, the defect's charge goes from +1 to 0, then −1. (+1/0) lies 0.70 eV above the valence-band top and 1.80 eV below the conduction-band bottom. (0/−1) lies 0.93 eV above the valence-band top and 1.57 eV below the conduction-band bottom.", "Counting from the valence-band top, the study from r²SCAN+rVV10's energies, in the same gap, has (+1/0) unsettled at 0.48 eV; (0/−1) at 0.92 eV. That study's energy at a charge of 0 isn't plain r²SCAN's, whose self-interaction tends to spread a carrier. The trapped hole's energy is taken from its orbital, as calculated in the same structure without that carrier.", "At a charge of −1, it has 1 B at 2.29 Å and 2 Se at 2.59 to 2.69 Å, where Se had 1 B at 2.09 Å and 1 Se at 2.37 Å, and lies 0.3 Å off the site. At a charge of 0, with one unpaired electron and 58% of the atoms' spin on one Sb, it has 1 B at 2.28 Å and 1 Se at 2.57 Å, where Se had 1 B at 2.09 Å and 1 Se at 2.37 Å. At a charge of +1, it has 1 B at 2.27 Å and 2 Se at 2.57 to 2.73 Å, where Se had 1 B at 2.09 Å and 1 Se at 2.37 Å, and lies 0.4 Å off the site.", "With self-interaction taken out, the study in r²SCAN traps a hole 0.92 eV from the valence-band top, at a charge of 0. Methods can differ by half an eV or more on such a carrier, even on one structure.", "The charge 0 is stable by only 0.12 eV, which is within this method's error, so it may not be stable at all. HSE06 often makes so wide a gap too narrow, by a few tenths of an eV or, in the widest, by over 2 eV, so levels may lie further from one edge or both than is given, and one just inside the true gap may be missed."]}, "run_times": {"this_property": ["Our DFT code, r²SCAN single point (20 atoms, 18 k-points): 28 s on 4 vCPUs (AMD EPYC).", "Our DFT code, r²SCAN single point (20 atoms, 90 k-points): 13 s on 16 vCPUs (AMD EPYC).", "Our DFT code, r²SCAN single point with band energies, 3 runs (20 atoms, 18 k-points): from 12 s (bands at 24 k-points) to 17 s (bands at 60 k-points) on 16 vCPUs (AMD EPYC), summing to 42 s.", "Our DFT code, r²SCAN single point with band energies (20 atoms, 18 k-points, bands at 12 k-points): 42 s on 4 vCPUs (AMD EPYC).", "Our DFT code, HSE06 single point with band energies (20 atoms, 18 k-points, bands at 4 k-points): 1.8 min on 32 vCPUs (AMD EPYC).", "Our DFT code, r²SCAN single point with band energies (20 atoms, 40 k-points, bands at 4 k-points): 18 s on 4 vCPUs (AMD EPYC).", "Our DFT code, r²SCAN DFPT Γ-point phonons, permittivity and Born charges with their ground state (20 atoms, 40 k-points, further k-points of its own for the field's response): 3.2 min on 16 vCPUs (Intel Xeon).", "pydefect, finite-size charge corrections, 34 runs: 2 to 6 s each on 4 vCPUs (AMD EPYC), summing to 1.8 min.", "Its runs, timed or not, include those on the perfect crystal, and the semilocal search for the defect's structures."]}}